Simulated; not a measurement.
{"formula": "Cr3Rh3Ir2", "space_group": "Immm", "property": "Bader charges", "method": {"name": "r²SCAN, with Bader's analysis of the density", "program": "our DFT code", "known_error": "In our tests on over 100 crystals, our DFT code's and VASP's mean charges of an element differed by 0.01 e in the median, and by about 0.3 e at most, in perchlorates, where our DFT code's match a calculation with all the electrons."}, "notes": ["Sites are numbered by element in the order of the structure's list, and are given only where an element's atoms differ by 0.05 e or more.", "A Bader charge is not an oxidation state: in a salt it's usually smaller, and in an alloy it also counts how the atoms share the space.", "Our own script averages the atoms' charges, and gives any maximum of the density on a bond between two like atoms of a non-metal or metalloid to those atoms.", "Electrons between the atoms, as in an electride, count as an atom's unless the density has a maximum there.", "The values leave out spin–orbit coupling.", "The remaining notes are on the crystal's structure and ground state.", "r²SCAN puts the magnetic metals Cr, Fe and Co too low in energy beside many of their compounds, so one that has been made can seem unstable, most of all where that element is among its competing phases.", "r²SCAN can give a metal moments that are too large, or that the real one lacks, and can choose the wrong order.", "r²SCAN's large moments on Cr made several metals' volumes over 5% too large in our tests."], "values": {"mean_charges_e": {"Cr": 0.9, "Rh": -0.58, "Ir": -0.49}, "charges_of_unlike_sites_e": {"Cr1": 0.8, "Cr2": 0.95, "Rh1": -0.75, "Rh2": -0.49}, "mean_basin_volumes_Å3": {"Cr": 10.0, "Rh": 15.9, "Ir": 16.0}}, "structure": {"cell": {"a": 3.759, "b": 3.819, "c": 15.276}, "sites": [["Cr", "2a", 0, 0, 0], ["Cr", "4j", 0.5, 0, 0.3732], ["Rh", "2c", 0.5, 0.5, 0], ["Rh", "4j", 0.5, 0, 0.125], ["Ir", "4i", 0, 0, 0.2515]], "relaxed_in": "r²SCAN", "starting_structure": "a calculated one from the Alexandria database"}, "ground_state": {"method": "r²SCAN", "program": "our DFT code", "energy_above_hull_meV_per_atom": 46, "magnetic_order": "ferrimagnetic"}, "run_times": {"this_property": ["Our DFT code, r²SCAN single point with Bader charges (8 atoms, 800 k-points, spin-polarised): 36 s on 16 vCPUs (AMD EPYC)."]}}